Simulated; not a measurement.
{"formula": "KBe2(BO3)F2", "space_group": "R32", "property": "Raman spectrum", "method": {"name": "harmonic modes at Γ, from force constants, Born charges and Raman tensors by perturbation theory in r²SCAN, with Placzek's formula for a powder's areas at 532 nm and 300 K, off resonance", "program": "The DFT code, with our own scripts for the modes, their symmetries and their areas", "known_error": "In our tests on 40 insulators, half of 110 measured Raman lines were met within 1.4%, and nine in ten within 7%; the line of largest area was the one that is measured strongest in 8 of 10 crystals (whose spectra we took from memory), and no efficiency was set against a measured one."}, "notes": ["Strongest means of largest area. Widths aren't calculated, and a narrow line may stand taller.", "Only a few kinds of bond are examined in naming a mode's motion, so it may also stretch others.", "Stability away from Γ wasn't calculated.", "The remaining notes are on the crystal's structure and ground state.", "The gap in r²SCAN is typically 20 to 30% too narrow, by our tests."], "caution": "Some of these results are doubtful; see the notes after them.", "structure": {"cell": {"a": 4.425, "c": 18.535}, "sites": [["K", "3a", 0, 0, 0], ["Be", "6c", 0, 0, 0.1976], ["B", "3b", 0, 0, 0.5], ["O", "9e", 0.6906, 0, 0.5], ["F", "6c", 0, 0, 0.2797]], "relaxed_in": "r²SCAN", "starting_structure": "a measured one from the Crystallography Open Database"}, "values": {"lines_allowed_by_symmetry": 11, "strongest_line_cm-1": 347, "strongest_line_percent_of_area": 34, "strongest_line_efficiency_1e-9_per_cm_per_sr": 6.8, "total_efficiency_1e-9_per_cm_per_sr": 20, "lines": [{"frequency_cm-1": 82, "symmetry": "E", "area_percent_of_strongest": 66, "kinetic_energy_and_motion": "O 44%, K 29%, F 17%"}, {"frequency_cm-1": 143, "symmetry": "E", "area_percent_of_strongest": 13, "kinetic_energy_and_motion": "K 44%, F 42%"}, {"frequency_cm-1": 216, "symmetry": "E", "area_percent_of_strongest": 13, "kinetic_energy_and_motion": "F 91%"}, {"frequency_cm-1": 347, "symmetry": "A1", "area_percent_of_strongest": 100, "kinetic_energy_and_motion": "F 79%, Be 21%"}, {"frequency_cm-1": 352, "symmetry": "E", "area_percent_of_strongest": 9, "kinetic_energy_and_motion": "O 69%, F 24%"}, {"frequency_cm-1": 659, "symmetry": "E", "area_percent_of_strongest": 15, "kinetic_energy_and_motion": "Be 70%, O 23%"}, {"frequency_cm-1": 751, "symmetry": "E", "area_percent_of_strongest": "<1", "kinetic_energy_and_motion": "Be 82%, O 17%"}, {"frequency_cm-1": 800, "symmetry": "E", "area_percent_of_strongest": 2, "kinetic_energy_and_motion": "O 72%, Be 24%"}, {"frequency_cm-1": 896, "symmetry": "A1", "area_percent_of_strongest": 2, "kinetic_energy_and_motion": "Be 72%, F 21%"}, {"frequency_cm-1": 996, "symmetry": "A1", "area_percent_of_strongest": 75, "kinetic_energy_and_motion": "O 93%"}, {"frequency_cm-1": 1312, "symmetry": "E", "area_percent_of_strongest": "<1", "kinetic_energy_and_motion": "B 74%, O 25%; stretches B–O"}], "optical_modes_by_where_symmetry_allows_them": {"Raman": "3A1", "infrared": "5A2", "Raman and infrared": "8E"}, "mean_electronic_permittivity": 2.15}, "ground_state": {"method": "r²SCAN", "program": "dft", "energy_above_hull_meV_per_atom": 0, "magnetic_order": "none"}, "notes_on_the_results": {"notes": ["The line at 996 cm⁻¹ is 75% as strong as the strongest, so the calculation's error could make them change places.", "In the vibration at 347 cm⁻¹, with the largest move of an atom taken as 0.1 Å, the first-order changes of length include +0.02 Å for Be–F (1.52 Å long), +0.02 Å for Be–O (1.63 Å long) and −0.04 Å for K–F (2.74 Å long).", "Polar modes are given at their transverse frequencies, with only the Raman area that is scattered within about 15 cm⁻¹ of those. Their longitudinal and oblique waves scatter at other frequencies, up to 1412 cm⁻¹, and are left out of the lines, the total and the shares."]}, "run_times": {"this_property": ["r²SCAN DFPT Γ-point phonons, permittivity and Born charges with their ground state (9 atoms, 108 k-points, further k-points of its own for the field's response): 17 s on 16 vCPUs (AMD EPYC).", "r²SCAN DFPT Raman tensors and χ⁽²⁾ with their ground state (9 atoms, 4×4×4 k-mesh, 5×5×5 k-mesh for the density and further k-points of its own for the field's response): 11 s on 16 vCPUs (AMD EPYC).", "Together these used 7.5 vCPU-minutes."]}}